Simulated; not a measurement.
{"formula": "FeCrF6", "space_group": "R-3", "property": "Bader charges", "method": {"name": "r²SCAN+U (U = 2.5 eV on Fe and 1 eV on Cr), with Bader's analysis of the density", "program": "our DFT code", "known_error": "In our tests on over 100 crystals, our DFT code's and VASP's mean charges of an element differed by 0.01 e in the median, and by about 0.3 e at most, in perchlorates, where our DFT code's match a calculation with all the electrons."}, "notes": ["A Bader charge is not an oxidation state: in a salt it's usually smaller, and in an alloy it also counts how the atoms share the space.", "Our own script averages the atoms' charges, and gives any maximum of the density on a bond between two like atoms of a non-metal or metalloid to those atoms.", "The remaining notes are on the crystal's structure and ground state.", "In our tests on five chlorides and bromides, the gap in r²SCAN with a U was up to 1.5 eV too narrow. We have tested no fluoride, whose gap may be several eV too narrow.", "r²SCAN+U can choose the wrong magnetic order, or give one to a crystal that really has none."], "values": {"mean_charges_e": {"Fe": 2.18, "Cr": 2.11, "F": -0.72}, "mean_basin_volumes_Å3": {"Fe": 7.2, "Cr": 7.4, "F": 13.6}}, "structure": {"cell": {"a": 5, "c": 13.369}, "sites": [["Fe", "3a", 0, 0, 0], ["Cr", "3b", 0, 0, 0.5], ["F", "18f", 0.0035, 0.3796, 0.2494]], "relaxed_in": "r²SCAN+U (U = 2.5 eV on Fe and 1 eV on Cr)", "starting_structure": "a calculated one from the Alexandria database"}, "ground_state": {"method": "r²SCAN+U", "program": "our DFT code", "energy_above_hull_meV_per_atom": 3, "magnetic_order": "ferrimagnetic"}, "run_times": {"this_property": ["Our DFT code, r²SCAN+U single point with Bader charges (8 atoms, 432 k-points, spin-polarised): 37 s on 4 vCPUs (AMD EPYC)."]}}